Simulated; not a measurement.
{"formula": "SrPtSbO6", "space_group": "P312", "property": "electric field gradients and quadrupole couplings", "method": {"name": "r²SCAN", "program": "dft", "known_error": "In our tests on 74 crystals, none a known magnet or with a U, 83 quadrupole couplings lay typically 10% from the measured ones, but small ones can be far off, and in four salts with nearly degenerate d orbitals Fe's Mössbauer splittings were mostly 1.6 to 3 times too large."}, "notes": ["The gradients are for atoms at rest. Vzz is the tensor's principal value of largest size. A coupling is the size of eQVzz/h, for the isotope's tabulated quadrupole moment Q (Stone, IAEA, INDC(NDS)-0833, 2021).", "Spin–orbit coupling is left out, which can move the gradients at and beside Pt and Sb. In our tests it moved some heavy elements' by next to nothing, and Bi's in Bi₂Se₃ by over half.", "The gradients are those of the magnetic state, whose order, uneven filling of the orbitals or slight distortion can give a site a gradient or an asymmetry that the structure's symmetry forbids. Where it makes a site's atoms differ, the largest is given. An NQR line leaves out the hyperfine field of that order, which would split it.", "The remaining notes are on the crystal's structure and ground state.", "Without a U, r²SCAN can turn an insulating oxide or halide with moments into a metal.", "r²SCAN can give a metal moments that are too large, or that the real one lacks, and can choose the wrong order."], "caution": "Some of these results are doubtful; see the notes after them.", "values": {"sites": {"Sr": {"Vzz_1e21_V_per_m2": -5.76, "asymmetry": 0.0, "isotope": "87Sr", "quadrupole_coupling_size_MHz": 42.5, "highest_NQR_line_MHz": 7.08}, "Pt": {"Vzz_1e21_V_per_m2": null}, "Sb": {"Vzz_1e21_V_per_m2": 6.61, "asymmetry": 0.0, "Vzz_axis": "along c", "isotope": "121Sb", "quadrupole_coupling_size_MHz": 86.8, "highest_NQR_line_MHz": 26.0}, "O": {"Vzz_1e21_V_per_m2": 9.55, "asymmetry": 0.96, "isotope": "17O", "quadrupole_coupling_size_MHz": 5.91, "highest_NQR_line_MHz": 1.57}}}, "structure": {"cell": {"a": 5.263, "c": 5.395}, "sites": [["Sr", "1a", 0, 0, 0], ["Pt", "1d", "1/3", "2/3", 0.5], ["Sb", "1f", "2/3", "1/3", 0.5], ["O", "6l", 0.0024, 0.3713, 0.2982]], "relaxed_in": "r²SCAN", "starting_structure": "a calculated one from the Alexandria database"}, "ground_state": {"method": "r²SCAN", "program": "dft", "energy_above_hull_meV_per_atom": 51, "magnetic_order": "ferromagnetic"}, "notes_on_the_results": {"notes": ["In 10²¹ V/m², Vzz comes out as −3.64 (asymmetry 0.00) at Pt. That isn't given as a value, since it's what is left of large parts that cancel, on which our codes have disagreed.", "By Löwdin's projections, Sb's p orbital along the axis of Vzz holds 0.56 electrons, and the two across it 0.60 each on average. These counts move charge from anions to cations, so they compare only between sites with like neighbours, and to about 0.03 electron. In our tests an imbalance of under 0.2 electron followed the gradient poorly.", "At Sr and O, a coarser mesh of k-points may change the gradient by up to a quarter, or by 0.04 × 10²¹ V/m² where it is small.", "Where the asymmetry is near 1, Vzz's sign and axis say little.", "The remaining notes are on the crystal's structure and ground state.", "The Pt ions lie on a symmetry axis and, by a rough count from the net moment, may have their d level partly filled. Uniform strains that split it led to no clearly lower state, but no run started from a Jahn–Teller distortion that alternates from ion to ion. So r²SCAN could have missed a gap that needs such a distortion, or an order of the orbitals or charges."]}, "run_times": {"this_property": ["r²SCAN single point with electric field gradients, 2 runs (9 atoms, spin-polarised): 36 s (12×12×12 k-mesh) and 93 s (3,840 k-points) on 16 vCPUs (AMD EPYC).", "r²SCAN single point (9 atoms, 1,440 k-points, spin-polarised): 43 s on 16 vCPUs (AMD EPYC).", "Together these used 46 vCPU-minutes."]}}